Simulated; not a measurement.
{"material": "Ba₀.₅Pb₀.₅Hf₀.₂₅Ti₀.₇₅O₃/KTaO₃ on CaZrO₃(001)", "family": "junctions of perovskite oxides", "design": {"substrate": "CaZrO3", "face": "001", "first": "Ba0.5Pb0.5Hf0.25Ti0.75O3", "second": "KTaO3"}, "junction": "Ba₀.₅Pb₀.₅Hf₀.₂₅Ti₀.₇₅O₃/KTaO₃ on CaZrO₃(001)", "structure": "perovskite", "substrate": "CaZrO₃", "face": "(001)", "method": {"program": "dft", "version": "0.2.0 for most permittivities and relaxations of superlattices", "settings": "PAW at 520 eV. Each layer is relaxed in r²SCAN as a strained bulk crystal. Its band edges are those of a dielectric-dependent hybrid, which is PBE0 with its share of exact exchange set once to the inverse of the layer's electronic permittivity in r²SCAN. r²SCAN adds the shifts from a finer k-mesh and from spin–orbit coupling. The potentials at the atoms of an r²SCAN superlattice line up the two layers, whose middles are held while the interfaces relax, and the barriers are the mean of its two interfaces'."}, "check_against_measurements": {"summary": "The barrier for holes was compared with five measured junctions (Schafranek et al., 2011; Treske et al., 2015; Baniecki et al., 2017; Kim et al., 2019; Hoffmann et al., 2026), which are too few for a verdict. Two of the five are photoemission values that their authors think 0.3 and 0.4 eV too small, and two more junctions were left out since laboratories disagree. Its mean error was 0.58 eV in a value, more than the measured values' mean size of 0.34 eV, and 0.43 eV in a change between two junctions, which beats predicting no change (0.73 eV) only through one of the five. Two barriers calculated as 1.1 eV were measured as 0.16 and 0.30 eV, and one calculated as −0.54 eV as 0.15 eV. HSE06, which hadn't been chosen beforehand, did better on the same five, with 0.37 eV in a value and 0.16 eV in a change. The barrier for electrons did worse than predicting no change, with a mean error of 1.2 eV on six junctions, whose values were derived from valence offsets and gaps, or from tunnelling fits that their authors call underestimates (Kim et al., 2017 and 2019; Cho et al., 2021). Alloys and the gaps are unchecked.", "properties": {"barrier for holes": {"bar": "missed, with too few cases, an error in a change of 0.43 eV, against a bar of 0.35 and 0.73 for predicting no change, and an error in a value of 0.58 eV, against a bar of 0.17", "least_change_taken_as_resolved": "0.75 eV"}}, "failed": {"barrier for electrons": "an error in a change of 0.83 eV, against a bar of 0.13 and 0.27 for predicting no change"}}, "warnings": "An alloy is one small ordered cell, the interfaces are undoped, and the atoms don't vibrate. Whether a layer could be grown, or would relax its strain, separate or take another structure, is untested. Each bulk layer keeps a centre of inversion, so a ferroelectric is calculated unpolarised. The superlattice's free planes can polarise. In five junctions with a titanate, barring their moves in the plane changed the r²SCAN line-up by up to 0.05 eV. Relaxed in the DFT code's r²SCAN, eleven alloys' lattice constants lay from 0.1% below to 0.8% above the interpolated ones, so an alloy's strains can be out by that much. Two B cations in equal amounts are in rock-salt order, whose gap may be far from a random alloy's. The layers share an AO plane at one interface and a BO₂ plane at the other, and the barriers are the mean of the two. Those planes leave no charge even where the cations' valences differ, so any electron gas is left out.", "definitions": "The barrier for electrons is the second layer's conduction edge less the first's, and that for holes is the first's valence edge less the second's. Of the four methods, the last is the result, and the only one that the check against measurements speaks of. The substrate only sets the lattice in the plane. Strain is positive under tension, against a lattice that in an alloy is interpolated linearly between calculated ones.", "barriers_from_the_first_layer_into_the_second_eV": {"r²SCAN": {"electrons": 0.341, "holes": 0.316}, "HSE06": {"electrons": 0.198, "holes": 0.565}, "dielectric-dependent hybrid": {"electrons": 0.363, "holes": 0.716}, "that hybrid with spin–orbit coupling": {"electrons": 0.239, "holes": 0.725}}, "calculated_alignment": "straddling (type I)", "layers": [{"material": "Ba₀.₅Pb₀.₅Hf₀.₂₅Ti₀.₇₅O₃", "is_an_ordered_model_of_an_alloy": true, "strains_along_the_cell_vectors_in_the_plane_percent": [0.02, 0.02], "principal_strains_in_the_plane_percent": [0.02, 0.02], "strain_along_the_growth_percent": 0.16, "mean_bonds_A": {"Hf–O": 2.069, "Ti–O": 1.985}, "mean_B_O_B_angles_degrees": {"in the plane": 179.3, "across the plane": 180.0}, "electronic_permittivity_r2scan": 6.2, "share_of_exact_exchange": 0.161, "orbitals_of_the_edges_r2scan": {"valence": {"O 2p": 0.776, "Pb 6s": 0.222}, "conduction": {"Ti 3d": 0.998}}, "gap_eV": {"r²SCAN": 1.933, "HSE06": 2.777, "dielectric-dependent hybrid": 2.796, "that hybrid with spin–orbit coupling": 2.768}, "structure_before_relaxing_A": {"symbols": ["O", "O", "O", "O", "O", "O", "O", "O", "O", "O", "O", "O", "Hf", "Ti", "Ti", "Ti", "Ba", "Pb", "Ba", "Pb"], "cell": [[5.671, 0.0, 0.0], [0.0, 5.671, 0.0], [0.0, 0.0, 8.018152]], "positions": [[1.275975, 1.559525, -0.200444], [4.111475, 1.275975, 0.200444], [1.559525, 4.395025, -0.200444], [4.395025, 4.111475, 0.200444], [0.283564, 0.0, 2.004538], [2.551936, 2.8355, 2.004538], [1.275975, 1.559525, 4.209519], [4.111475, 1.275975, 3.808632], [1.559525, 4.395025, 4.209519], [4.395025, 4.111475, 3.808632], [-0.283564, 0.0, 6.013614], [3.119064, 2.8355, 6.013614], [0.0, 0.0, 0.0], [2.8355, 2.8355, 0.0], [0.0, 0.0, 4.009076], [2.8355, 2.8355, 4.009076], [2.8355, 0.0, 2.004538], [0.0, 2.8355, 2.004538], [2.8355, 0.0, 6.013614], [0.0, 2.8355, 6.013614]]}, "structure_after_relaxing_A": {"symbols": ["O", "O", "O", "O", "O", "O", "O", "O", "O", "O", "O", "O", "Hf", "Ti", "Ti", "Ti", "Ba", "Pb", "Ba", "Pb"], "cell": [[5.671, 0.0, 0.0], [0.0, 5.671, 0.0], [0.000251, 0.000198, 8.031491]], "positions": [[1.463278, 1.456982, 8.031935], [4.208421, 1.457218, -0.000297], [1.462829, 4.21398, 8.031788], [4.207973, 4.214215, -0.000444], [-1e-05, 0.000239, 2.078887], [2.834541, 2.835538, 2.042829], [1.403013, 1.432205, 4.015409], [4.268188, 1.432148, 4.016024], [1.403062, 4.23905, 4.015467], [4.268238, 4.238993, 4.016081], [5.671261, -4.1e-05, 5.952603], [2.836709, 2.835659, 5.988662], [0.0, -0.0, 0.0], [2.8355, 2.8355, 0.0], [0.000125, 9.9e-05, 4.015745], [2.835625, 2.835599, 4.015745], [2.835986, 7.2e-05, 2.035251], [0.003345, 2.835004, 2.095969], [2.835265, 0.000125, 5.996239], [-0.003094, 2.836194, 5.935522]]}}, {"material": "KTaO₃", "is_an_ordered_model_of_an_alloy": false, "strains_along_the_cell_vectors_in_the_plane_percent": [0.5, 0.5], "principal_strains_in_the_plane_percent": [0.5, 0.5], "strain_along_the_growth_percent": -0.17, "mean_bonds_A": {"Ta–O": 2.001}, "mean_B_O_B_angles_degrees": {"in the plane": 180.0, "across the plane": 180.0}, "electronic_permittivity_r2scan": 4.92, "share_of_exact_exchange": 0.203, "orbitals_of_the_edges_r2scan": {"valence": {"O 2p": 1.0}, "conduction": {"Ta 5d": 1.0}}, "gap_eV": {"r²SCAN": 2.59, "HSE06": 3.54, "dielectric-dependent hybrid": 3.875, "that hybrid with spin–orbit coupling": 3.732}, "structure_before_relaxing_A": {"symbols": ["O", "O", "O", "O", "O", "O", "O", "O", "O", "O", "O", "O", "Ta", "Ta", "Ta", "Ta", "K", "K", "K", "K"], "cell": [[5.671, 0.0, 0.0], [0.0, 5.671, 0.0], [0.0, 0.0, 7.956336]], "positions": [[1.275975, 1.559525, -0.198919], [4.111475, 1.275975, 0.198919], [1.559525, 4.395025, -0.198919], [4.395025, 4.111475, 0.198919], [0.283536, 0.0, 1.989084], [2.551964, 2.8355, 1.989084], [1.275975, 1.559525, 4.177087], [4.111475, 1.275975, 3.77925], [1.559525, 4.395025, 4.177087], [4.395025, 4.111475, 3.77925], [-0.283536, 0.0, 5.967252], [3.119036, 2.8355, 5.967252], [0.0, 0.0, 0.0], [2.8355, 2.8355, 0.0], [0.0, 0.0, 3.978168], [2.8355, 2.8355, 3.978168], [2.8355, 0.0, 1.989084], [0.0, 2.8355, 1.989084], [2.8355, 0.0, 5.967252], [0.0, 2.8355, 5.967252]]}, "structure_after_relaxing_A": {"symbols": ["O", "O", "O", "O", "O", "O", "O", "O", "O", "O", "O", "O", "Ta", "Ta", "Ta", "Ta", "K", "K", "K", "K"], "cell": [[5.671, 0.0, 0.0], [0.0, 5.671, 0.0], [0.0, 0.0, 7.966278]], "positions": [[1.41777, 1.417735, 7.966267], [4.25327, 1.417765, 1.1e-05], [1.41773, 4.253235, 7.966267], [4.25323, 4.253265, 1.1e-05], [-1.2e-05, 6.7e-05, 1.991569], [2.835512, 2.835567, 1.991569], [1.41777, 1.417735, 3.98315], [4.25327, 1.417765, 3.983128], [1.41773, 4.253235, 3.98315], [4.25323, 4.253265, 3.983128], [5.671012, -6.7e-05, 5.974708], [2.835488, 2.835433, 5.974708], [-0.0, 0.0, 0.0], [2.8355, 2.8355, 0.0], [-0.0, 0.0, 3.983139], [2.8355, 2.8355, 3.983139], [2.835521, 6.2e-05, 1.991569], [-2.1e-05, 2.835562, 1.991569], [2.835479, -6.2e-05, 5.974708], [2.1e-05, 2.835438, 5.974708]]}}], "superlattice": {"thicknesses_A": {"Ba₀.₅Pb₀.₅Hf₀.₂₅Ti₀.₇₅O₃": 22.1, "KTaO₃": 25.9}, "atoms_held": [1, 3, 6, 8, 11, 14, 17, 20, 23, 26, 29, 31, 34, 36, 39, 42, 45, 48, 51, 53, 56, 59, 63, 66, 70, 73, 76, 79, 82, 85, 89, 92, 95, 98, 102, 105, 108, 111, 115, 118], "structure_before_relaxing_A": {"symbols": ["O", "O", "O", "O", "O", "O", "O", "O", "O", "O", "O", "O", "O", "O", "O", "O", "O", "O", "O", "O", "O", "O", "O", "O", "O", "O", "O", "O", "O", "O", "O", "O", "O", "Hf", "Hf", "Hf", "Ti", "Ti", "Ti", "Ti", "Ti", "Ti", "Ti", "Ti", "Ba", "Ba", "Ba", "Pb", "Pb", "Pb", "Ba", "Ba", "Pb", "Pb", "Pb", "O", "O", "O", "O", "O", "O", "O", "O", "O", "O", "O", "O", "O", "O", "O", "O", "O", "O", "O", "O", "O", "O", "O", "O", "O", "O", "O", "O", "O", "O", "O", "O", "O", "O", "O", "O", "O", "O", "O", "Ta", "Ta", "Ta", "Ta", "Ta", "Ta", "Ta", "Ta", "Ta", "Ta", "Ta", "Ta", "Ta", "K", "K", "K", "K", "K", "K", "K", "K", "K", "K", "K", "K", "K"], "cell": [[5.671, 0.0, 0.0], [0.0, 5.671, 0.0], [0.00069, 0.000544, 47.977004]], "positions": [[1.463027, 1.456784, 0.000444], [1.463278, 1.456982, 8.031935], [1.463529, 1.45718, 16.063426], [4.208672, 1.457416, 8.031194], [4.208923, 1.457614, 16.062685], [1.462578, 4.213782, 0.000297], [1.462829, 4.21398, 8.031788], [1.46308, 4.214178, 16.063279], [4.208224, 4.214413, 8.031047], [4.208475, 4.214611, 16.062538], [5.67099, 0.000239, 2.078887], [0.000241, 0.000437, 10.110378], [0.000492, 0.000635, 18.141869], [2.834541, 2.835538, 2.042829], [2.834792, 2.835736, 10.07432], [2.835043, 2.835934, 18.105811], [1.403013, 1.432205, 4.015409], [1.403264, 1.432403, 12.0469], [1.403515, 1.432601, 20.078391], [4.268188, 1.432148, 4.016024], [4.268439, 1.432346, 12.047515], [4.26869, 1.432544, 20.079006], [1.403062, 4.23905, 4.015467], [1.403313, 4.239248, 12.046958], [1.403564, 4.239446, 20.078449], [4.268238, 4.238993, 4.016081], [4.268489, 4.239191, 12.047572], [4.26874, 4.239389, 20.079063], [0.000261, 5.670959, 5.952603], [0.000512, 5.671157, 13.984094], [2.836709, 2.835659, 5.988662], [2.83696, 2.835857, 14.020153], [2.837211, 2.836055, 22.051644], [0.0, 0.0, 0.0], [0.000251, 0.000198, 8.031491], [0.000502, 0.000396, 16.062982], [2.835751, 2.835698, 8.031491], [2.836002, 2.835896, 16.062982], [0.000125, 9.9e-05, 4.015745], [0.000376, 0.000297, 12.047236], [0.000627, 0.000495, 20.078727], [2.835625, 2.835599, 4.015745], [2.835876, 2.835797, 12.047236], [2.836127, 2.835995, 20.078727], [2.835986, 7.2e-05, 2.035251], [2.836237, 0.00027, 10.066742], [2.836488, 0.000468, 18.098233], [0.003345, 2.835004, 2.095969], [0.003596, 2.835202, 10.12746], [0.003847, 2.8354, 18.158951], [2.835265, 0.000125, 5.996239], [2.835516, 0.000323, 14.02773], [5.667906, 2.836194, 5.935522], [5.668157, 2.836392, 13.967013], [5.668408, 2.83659, 21.998504], [1.41846, 1.41828, 24.078159], [1.41846, 1.41828, 32.044437], [1.41846, 1.41828, 40.010715], [4.25396, 1.41831, 24.078181], [4.25396, 1.41831, 32.044459], [4.25396, 1.41831, 40.010737], [4.25327, 1.417765, 1.1e-05], [1.41842, 4.253779, 24.078159], [1.41842, 4.25378, 32.044437], [1.41842, 4.25378, 40.010715], [4.25392, 4.253809, 24.078181], [4.25392, 4.253809, 32.044459], [4.25392, 4.253809, 40.010737], [4.25323, 4.253265, 1.1e-05], [0.000678, 0.000612, 26.069739], [0.000678, 0.000612, 34.036017], [0.000678, 0.000612, 42.002295], [2.836202, 2.836112, 26.069739], [2.836202, 2.836112, 34.036017], [2.836202, 2.836111, 42.002295], [1.41846, 1.41828, 28.06132], [1.41846, 1.41828, 36.027598], [1.41846, 1.41828, 43.993876], [4.25396, 1.41831, 28.061298], [4.25396, 1.41831, 36.027576], [4.25396, 1.41831, 43.993854], [1.41842, 4.25378, 28.06132], [1.41842, 4.253779, 36.027598], [1.41842, 4.253779, 43.993876], [4.25392, 4.253809, 28.061298], [4.25392, 4.253809, 36.027576], [4.25392, 4.253809, 43.993854], [0.000702, 0.000477, 22.0866], [0.000702, 0.000477, 30.052878], [0.000702, 0.000477, 38.019156], [0.000702, 5.671478, 45.985434], [2.836178, 2.835978, 30.052878], [2.836178, 2.835978, 38.019156], [2.836178, 2.835978, 45.985434], [0.00069, 0.000545, 24.07817], [0.00069, 0.000545, 32.044448], [0.00069, 0.000545, 40.010726], [2.83619, 2.836044, 24.07817], [2.83619, 2.836044, 32.044448], [2.83619, 2.836045, 40.010726], [2.8355, 2.8355, 0.0], [0.00069, 0.000545, 28.061309], [0.00069, 0.000545, 36.027587], [0.00069, 0.000545, 43.993865], [2.83619, 2.836045, 28.061309], [2.83619, 2.836045, 36.027587], [2.83619, 2.836044, 43.993865], [2.836211, 0.000607, 26.069739], [2.836211, 0.000607, 34.036017], [2.836211, 0.000607, 42.002295], [0.000669, 2.836106, 26.069739], [0.000669, 2.836106, 34.036017], [0.000669, 2.836106, 42.002295], [2.836169, 0.000483, 22.0866], [2.836169, 0.000483, 30.052878], [2.836169, 0.000483, 38.019156], [2.836169, 5.671483, 45.985434], [0.000711, 2.835982, 30.052878], [0.000711, 2.835982, 38.019156], [0.000711, 2.835982, 45.985434]]}, "structure_after_relaxing_A": {"symbols": ["O", "O", "O", "O", "O", "O", "O", "O", "O", "O", "O", "O", "O", "O", "O", "O", "O", "O", "O", "O", "O", "O", "O", "O", "O", "O", "O", "O", "O", "O", "O", "O", "O", "Hf", "Hf", "Hf", "Ti", "Ti", "Ti", "Ti", "Ti", "Ti", "Ti", "Ti", "Ba", "Ba", "Ba", "Pb", "Pb", "Pb", "Ba", "Ba", "Pb", "Pb", "Pb", "O", "O", "O", "O", "O", "O", "O", "O", "O", "O", "O", "O", "O", "O", "O", "O", "O", "O", "O", "O", "O", "O", "O", "O", "O", "O", "O", "O", "O", "O", "O", "O", "O", "O", "O", "O", "O", "O", "O", "Ta", "Ta", "Ta", "Ta", "Ta", "Ta", "Ta", "Ta", "Ta", "Ta", "Ta", "Ta", "Ta", "K", "K", "K", "K", "K", "K", "K", "K", "K", "K", "K", "K", "K"], "cell": [[5.671, 0.0, 0.0], [0.0, 5.671, 0.0], [0.00069, 0.000544, 47.977004]], "positions": [[1.459877, 1.44004, 0.082625], [1.463278, 1.456982, 8.031935], [1.495348, 1.445099, 16.049297], [4.208672, 1.457416, 8.031194], [4.23484, 1.472029, 16.069988], [1.471292, 4.231907, 0.070216], [1.462829, 4.21398, 8.031788], [1.493478, 4.226981, 16.05164], [4.208224, 4.214413, 8.031047], [4.227925, 4.208032, 16.064197], [5.671097, -0.123314, 2.110828], [0.000241, 0.000437, 10.110378], [0.008199, 0.010239, 18.156186], [2.893327, 2.825503, 2.066582], [2.834792, 2.835736, 10.07432], [2.943532, 2.836125, 18.128691], [1.421838, 1.376063, 4.044961], [1.403264, 1.432403, 12.0469], [1.45714, 1.445635, 20.099565], [4.277028, 1.349844, 4.039388], [4.268439, 1.432346, 12.047515], [4.356814, 1.434368, 20.093685], [1.457527, 4.190563, 4.042439], [1.403313, 4.239248, 12.046958], [1.451929, 4.235251, 20.098262], [4.286216, 4.142597, 4.034179], [4.268489, 4.239191, 12.047572], [4.34964, 4.248241, 20.095419], [-0.011521, 5.545128, 5.958679], [0.000512, 5.671157, 13.984094], [2.909021, 2.8311, 6.014029], [2.83696, 2.835857, 14.020153], [2.948331, 2.835992, 22.086881], [-0.005912, 0.021326, -0.0267], [0.000251, 0.000198, 8.031491], [-0.012971, -0.003993, 16.085208], [2.835751, 2.835698, 8.031491], [2.787162, 2.834337, 16.029716], [-0.015475, 0.150101, 4.020404], [0.000376, 0.000297, 12.047236], [-0.09822, -0.015273, 20.116898], [2.759554, 2.911566, 4.046733], [2.835876, 2.835797, 12.047236], [2.629549, 2.834454, 20.077581], [2.819711, 0.026911, 2.064839], [2.836237, 0.00027, 10.066742], [2.788807, -0.001993, 18.135993], [-0.154743, 3.02972, 2.142746], [0.003596, 2.835202, 10.12746], [-0.293525, 2.814703, 18.134969], [2.815508, 0.029268, 6.015685], [2.835516, 0.000323, 14.02773], [5.508287, 2.995931, 5.975948], [5.668157, 2.836392, 13.967013], [5.421654, 2.806472, 21.885397], [1.440231, 1.420283, 24.062922], [1.41846, 1.41828, 32.044437], [1.420143, 1.419181, 40.001393], [4.285649, 1.427767, 24.067896], [4.25396, 1.41831, 32.044459], [4.252958, 1.419253, 40.001567], [4.207167, 1.428345, 0.072799], [1.438267, 4.253738, 24.059668], [1.41842, 4.25378, 32.044437], [1.420064, 4.252009, 40.00147], [4.28254, 4.250412, 24.069239], [4.25392, 4.253809, 32.044459], [4.252877, 4.252094, 40.001789], [4.249022, 4.191657, 0.094614], [0.01024, 0.001342, 26.064998], [0.000678, 0.000612, 34.036017], [0.001289, -9.1e-05, 41.977629], [2.843526, 2.836631, 26.058331], [2.836202, 2.836112, 34.036017], [2.835998, 2.834585, 41.990186], [1.415338, 1.419376, 28.056251], [1.41846, 1.41828, 36.027598], [1.421439, 1.421523, 43.971759], [4.249715, 1.417661, 28.055093], [4.25396, 1.41831, 36.027576], [4.249683, 1.420576, 43.969506], [1.415071, 4.252709, 28.056195], [1.41842, 4.253779, 36.027598], [1.422316, 4.249075, 43.969407], [4.249942, 4.254489, 28.055318], [4.25392, 4.253809, 36.027576], [4.249935, 4.24874, 43.969005], [0.006759, 0.013954, 22.096425], [0.000959, 0.000391, 30.05109], [0.000702, 0.000477, 38.019156], [-0.000381, 5.666224, 45.917151], [2.836803, 2.835999, 30.049738], [2.836178, 2.835978, 38.019156], [2.838926, 2.835725, 45.983153], [-0.068219, -0.004405, 24.060305], [0.00069, 0.000545, 32.044448], [-0.000345, -0.000167, 40.004709], [2.747415, 2.833915, 24.059153], [2.83619, 2.836044, 32.044448], [2.83512, 2.835263, 39.995074], [2.816971, 2.835478, -0.034962], [0.017691, 0.000951, 28.053451], [0.00069, 0.000545, 36.027587], [0.00096, -0.000279, 43.976962], [2.852604, 2.836698, 28.053741], [2.83619, 2.836045, 36.027587], [2.836407, 2.835091, 43.956346], [2.827724, 0.001323, 26.070592], [2.836211, 0.000607, 34.036017], [2.836007, -0.000457, 41.982688], [-0.014677, 2.834981, 26.070263], [0.000669, 2.836106, 34.036017], [0.00055, 2.835284, 41.983455], [2.783283, -0.001947, 22.031954], [2.840504, 0.00076, 30.050241], [2.836169, 0.000483, 38.019156], [2.836381, 5.669331, 45.950742], [0.004863, 2.836314, 30.049737], [0.000711, 2.835982, 38.019156], [-0.004796, 2.84052, 45.966012]]}}, "run_times": ["r²SCAN relaxation of a strained layer in the DFT code, 4 runs (20 atoms): 19 to 103 s each on 16 vCPUs (AMD EPYC, Intel Xeon).", "r²SCAN bands and permittivity of a strained layer in the DFT code (20 atoms): 159 s on 16 vCPUs (Intel Xeon).", "r²SCAN, HSE06, dielectric-dependent hybrid and spin–orbit levels of a strained layer in the DFT code, 2 runs (20 atoms): 271 to 293 s each on 16 vCPUs (Intel Xeon).", "r²SCAN bands and permittivity of a strained layer in the DFT code (20 atoms): 354 s on 16 vCPUs (Intel Xeon).", "r²SCAN relaxation of the superlattice (120 atoms): 369 s on 16 vCPUs (Intel Xeon)."]}